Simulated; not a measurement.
{"formula": "Sr3Ca2Si2N6", "space_group": "C2/c", "property": "Seebeck coefficient against doping and temperature", "of": {"carriers": "electrons"}, "method": {"name": "Boltzmann equation at a constant relaxation time, on r²SCAN's bands with spin–orbit coupling", "program": "The DFT code and BoltzTraP2 26.3.1", "known_error": "In our only tests with gaps over 1 eV in r²SCAN, on three oxides and TiCoSb, whose gaps reach 2.2 eV, it fell short of all 14 measured coefficients, typically by a third. Our checks add no k-points between the lines that a note describes, so a value can occasionally be off by several times what they show, above all where many bands cross near an edge, as in a supercell."}, "notes": ["Each mass is that of one parabolic band with as many electrons and the same conductivity or Seebeck coefficient.", "The values without an axis are for grains of all orientations side by side. In so low a symmetry the axes are the conductivity's principal ones, which are found anew at each doping and temperature.", "While one sign of carrier conducts, the coefficient depends on how the relaxation time changes with energy, and not on its length. The second set of values has scattering in proportion to the density of states, which in doped crystals missed measurements by more, nearly always falling short, and sometimes had the wrong sign.", "The highest power factor is sought among the dopings of 10¹⁷ to 10²¹ per cm³ that give the coefficient the carriers' own sign, and leave the Fermi level within 0.5 eV of the gap.", "Doping only moves the Fermi level in the static crystal's bands, which is crude at 10²¹ per cm³. Phonon drag and polarons are left out, and whether the crystal can be so doped or so heated isn't calculated.", "The remaining notes are on the crystal's structure and ground state.", "The gap in r²SCAN is typically 20 to 30% too narrow, by our tests."], "values": {"net_doping_per_cm3": [1e+18, 1e+19, 1e+20, 1e+21], "seebeck_coefficient_microvolt_per_K": {"300 K": [-394, -205, -65, null], "600 K": [-486, -291, -120, null], "900 K": [-542, -346, -164, -60]}, "seebeck_coefficient_with_scattering_by_density_of_states_microvolt_per_K": {"300 K": [-345, -160, -34, null], "600 K": [-431, -237, -71, null], "900 K": [-481, -285, -104, 27]}, "seebeck_coefficient_by_axis_microvolt_per_K": {"best conducting": {"300 K": [-394, -204, -65, null], "600 K": [-485, -290, -118, null], "900 K": [-539, -342, -159, null]}, "second": {"300 K": [-395, -206, -68, null], "600 K": [-490, -295, null, null], "900 K": [-550, -354, null, null]}, "third": {"300 K": [-393, -204, -64, null], "600 K": [-484, -288, -116, null], "900 K": [-537, -340, null, null]}}, "conductivity_over_relaxation_time_1e18_per_ohm_m_s": {"300 K": [0.058, 0.57, 5.1, null], "600 K": [0.053, 0.53, 4.8, null], "900 K": [0.048, 0.47, null, null]}, "conductivity_over_relaxation_time_by_axis_1e18_per_ohm_m_s": {"best conducting": {"300 K": [0.064, 0.63, 5.6, null], "600 K": [0.059, 0.58, 5.2, null], "900 K": [0.052, 0.52, 4.7, null]}, "second": {"300 K": [0.057, 0.56, 5.1, null], "600 K": [0.053, 0.52, 4.9, null], "900 K": [0.049, 0.48, null, null]}, "third": {"300 K": [0.053, 0.52, 4.5, null], "600 K": [0.048, 0.48, 4.2, null], "900 K": [0.042, 0.42, null, null]}}, "fermi_level_above_the_conduction_band_bottom_eV": {"300 K": [-0.05, 0.02, 0.15, null], "600 K": [-0.16, -0.04, 0.14, null], "900 K": [-0.3, -0.12, 0.1, 0.48]}, "conductivity_mass_in_electron_masses": {"300 K": [0.49, 0.49, 0.56, null], "600 K": [0.53, 0.54, 0.59, null], "900 K": [0.59, 0.6, null, null]}, "seebeck_mass_in_electron_masses": {"300 K": [0.46, 0.46, 0.48, null], "600 K": [0.47, 0.47, 0.49, null], "900 K": [0.49, 0.49, 0.5, 0.68]}, "highest_power_factor_over_relaxation_time_1e10_W_per_m_K2_s": {"300 K": 2.7, "600 K": null, "900 K": null}, "doping_at_that_power_factor_per_cm3": {"300 K": 3e+19, "600 K": null, "900 K": null}, "seebeck_coefficient_at_that_power_factor_microvolt_per_K": {"300 K": -134, "600 K": null, "900 K": null}, "gap_of_these_bands_eV": 2.21}, "structure": {"cell": {"a": 9.923, "b": 6.396, "c": 13.016, "beta": 101.28}, "sites": [["Sr", "4e", 0, 0.1101, 0.25], ["Sr", "8f", 0.0607, 0.2371, 0.9959], ["Ca", "8f", 0.1535, 0.4229, 0.7166], ["Si", "8f", 0.2219, 0.3626, 0.4228], ["N", "8f", 0.0602, 0.4558, 0.371], ["N", "8f", 0.1579, 0.0662, 0.6516], ["N", "8f", 0.2196, 0.0802, 0.4404]], "relaxed_in": "r²SCAN", "starting_structure": "a guess, made by putting other elements into another crystal's structure, and relaxing or resizing it with learned potentials"}, "ground_state": {"method": "r²SCAN", "program": "dft", "energy_above_hull_meV_per_atom": 0, "magnetic_order": "none"}, "notes_on_the_results": {"notes": ["The bands have a gap of 2.21 eV, against a gap of 2.21 eV without spin–orbit coupling.", "The sums count the calculated bands' states within 1.2 eV of the band edges, with BoltzTraP2's limit on the Fermi function's argument (fd._FD_XMAX) set to 60. For the second set, our script finds the mean squared velocity at each energy in bins of 0.005 meV, on up to eight randomly shifted k-meshes.", "BoltzTraP2 interpolated the bands from 1,557 k-points that symmetry leaves distinct, and misses further points near the edges by about 1 meV. The crystal's lattice planes lie up to 12.8 Å apart, so each k-point near a band edge was put on a line of 16 across the zone, at right angles to those planes. As a check, the sums were repeated with lines of half as many, and with a Fourier series that is smoother from one line to the next, each time with other random shifts. That changes the given tables of Seebeck coefficients and conductivities by 5% or less, with a coefficient's size taken as at least 86 μV/K and at most 500. Any that it changes by over 5%, or doesn't give, is null, as is an axis's coefficient wherever its conductivity is. So is any mass or power factor that rests on one, or itself changes by over 10%, or whose best doping isn't settled.", "A Seebeck coefficient is also null where the Fermi level would lie over 0.5 eV beyond the gap, which wasn't calculated."]}, "run_times": {"this_property": ["r²SCAN+SOC single point with band energies, 3 runs (26 atoms, 30 k-points): from 55 s (bands at 30 k-points) to 75 s (bands at 120 k-points) on 16 vCPUs, summing to 3.2 min.", "r²SCAN+SOC single point with band energies, 7 runs (26 atoms, 30 k-points): from 2.0 min to 11 min (both of those: bands at 197 k-points) on 16 vCPUs (Intel Xeon), summing to 31 min.", "BoltzTraP2, band interpolation and Boltzmann transport, 3 runs (26 atoms, 17 bands): from 16 s (785 irreducible k-points) to 44 s (1,557 irreducible k-points) on 4 vCPUs (AMD EPYC), summing to 99 s.", "Together these used 9.2 vCPU-hours."]}}